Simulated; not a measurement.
{"formula": "V4CuAlC2", "space_group": "P-6m2", "property": "orbital make-up of the electronic states", "method": {"name": "r²SCAN, with Löwdin's projections of the states", "program": "our DFT code", "known_error": "In our tests on 61 crystals, our DFT code and VASP agreed within 0.05 eV on a centre and 1 point on a share nine times in ten, but another choice of orbitals often changes a share by 10 to 60% of itself, and typically moves a centre by 0.1 eV, or by 0.3 for an early metal's d and 0.7 for a metal's p."}, "notes": ["Our DFT code projects the states on free atoms' orbitals, made orthogonal by Löwdin's method, and our own script averages over energy, so counts and shares are approximate.", "A shell's centre is the mean energy of the middle 80% of its filled states, over all its element's atoms, and its marks are the means around their 10% and 90% points. Its count includes its share of the bonds, so a formally empty shell has one too.", "Energies are from the Fermi level, and states are counted down to −12 eV, or −17 for V 3d, Al 3p and C 2p. A shell may have gaps between its marks, so its centre is a mean and needn't be a level. Weight in a distant band can pull a mark far out, and the centre too.", "Densities of states are of both spins, and are converged to about 5%, except beside narrow peaks and in dips. Those at the Fermi level are averaged over about 0.1 eV, so beside a steep edge they take in its tail.", "The rest of the states lies in shells that aren't named, such as most elements' outer s, or in no orbital, as between the atoms. Most metals' empty p shells aren't projected on, so their neighbours' counts and shares take in part of that weight."], "values": {"filled_shells": {"V 3d": {"electrons_per_atom": 3.9, "centre_eV": -2.61, "lower_mark_eV": -6.4, "upper_mark_eV": -0.5}, "Cu 3d": {"electrons_per_atom": 9.7, "centre_eV": -3.11, "lower_mark_eV": -3.8, "upper_mark_eV": -2.1}, "Al 3p": {"electrons_per_atom": 2.3, "centre_eV": -3.52, "lower_mark_eV": -7.4, "upper_mark_eV": -1.5}, "C 2p": {"electrons_per_atom": 3.3, "centre_eV": -4.7, "lower_mark_eV": -6.3, "upper_mark_eV": -3.2}}, "states_at_the_fermi_level_per_eV_per_atom": 0.59, "mean_states_per_eV_per_atom_in_ranges_from_the_fermi_level": {"−1.5 to 0 eV": 0.58, "−0.3 to 0 eV": 0.57, "0 to 0.3 eV": 0.57, "0 to 1.5 eV": 0.74}, "shares_at_the_fermi_level_percent": {"V 3d": 84, "Cu 3d": 6, "C 2p": 2, "Al 3p": 1, "the rest": 8}, "states_at_the_fermi_level_per_eV_per_atom_of_its_element": {"V 3d": 1.0, "Cu 3d": 0.27, "Al 3p": 0.06, "C 2p": 0.04}}, "structure": {"cell": {"a": 2.88, "c": 12.888}, "sites": [["V", "2g", 0, 0, 0.332], ["V", "2h", "1/3", "2/3", 0.1593], ["Cu", "1a", 0, 0, 0], ["Al", "1d", "1/3", "2/3", 0.5], ["C", "2i", "2/3", "1/3", 0.2444]], "relaxed_in": "r²SCAN", "starting_structure": "a calculated one from the Open Quantum Materials Database"}, "ground_state": {"method": "r²SCAN", "program": "our DFT code", "energy_above_hull_meV_per_atom": 86, "magnetic_order": "none"}, "notes_on_the_results": {"notes": ["Within 1.5 eV of the Fermi level the density of states, per eV and atom and averaged over about 0.1 eV, is highest (1.16) at +0.55 eV. It stays above half of that from +0.28 to +1.18 eV. Within 1.5 eV of the Fermi level it is lowest (0.36) at −0.40 eV."]}, "run_times": {"this_property": ["Our DFT code, r²SCAN single point with density of states (8 atoms, 588 k-points, 3,380-point k-mesh for the density of states): 25 s on 4 vCPUs (AMD EPYC)."]}}